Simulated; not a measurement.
{"formula": "NaMnPdO4", "space_group": "Imma", "property": "Bader charges", "method": {"name": "r²SCAN+U (U = 1.7 eV on Mn), with Bader's analysis of the density", "program": "our DFT code", "known_error": "In our tests on over 100 crystals, our DFT code's and VASP's mean charges of an element differed by 0.01 e in the median, and by about 0.3 e at most, in perchlorates, where our DFT code's match a calculation with all the electrons."}, "notes": ["Sites are numbered by element in the order of the structure's list, and are given only where an element's atoms differ by 0.05 e or more.", "A Bader charge is not an oxidation state: in a salt it's usually smaller, and in an alloy it also counts how the atoms share the space.", "Our own script averages the atoms' charges, and gives any maximum of the density on a bond between two like atoms of a non-metal or metalloid to those atoms.", "The remaining notes are on the crystal's structure and ground state.", "In our tests on oxides, the gap in r²SCAN with a U missed measured ones by 0.5 eV on average, and was about as often too wide as too narrow.", "r²SCAN+U can choose the wrong magnetic order, or give one to a crystal that really has none."], "structure": {"cell": {"a": 5.906, "b": 6.205, "c": 9.074}, "sites": [["Na", "4e", 0, 0.25, 0.6476], ["Mn", "4c", 0.25, 0.25, 0.25], ["Pd", "4a", 0, 0, 0], ["O", "8h", 0, 0.0447, 0.2216], ["O", "8i", 0.2173, 0.25, 0.0064]], "relaxed_in": "r²SCAN+U (U = 1.7 eV on Mn)", "starting_structure": "a calculated one from the Alexandria database"}, "values": {"mean_charges_e": {"Na": 0.88, "Mn": 1.82, "Pd": 1.47, "O": -1.04}, "charges_of_unlike_sites_e": {"O1": -1.09, "O2": -0.99}, "mean_basin_volumes_Å3": {"Na": 8.5, "Mn": 8.4, "Pd": 11.6, "O": 13.7}}, "ground_state": {"method": "r²SCAN+U", "program": "our DFT code", "energy_above_hull_meV_per_atom": 73, "magnetic_order": "antiferromagnetic"}, "run_times": {"this_property": ["Our DFT code, r²SCAN+U single point with Bader charges (14 atoms, 245 k-points, spin-polarised): 21 s on 16 vCPUs (AMD EPYC)."]}}